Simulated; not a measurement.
{"formula": "CrRu3Si2", "space_group": "P4/mmm", "property": "orbital make-up of the electronic states", "method": {"name": "r²SCAN, with Löwdin's projections of the states", "program": "our DFT code", "known_error": "In our tests on 61 crystals, our DFT code and VASP agreed within 0.05 eV on a centre and 1 point on a share nine times in ten, but another choice of orbitals often changes a share by 10 to 60% of itself, and typically moves a centre by 0.1 eV, or by 0.3 for an early metal's d and 0.7 for a metal's p."}, "notes": ["Our DFT code projects the states on free atoms' orbitals, made orthogonal by Löwdin's method, and our own script averages over energy, so counts and shares are approximate.", "A shell's centre is the mean energy of the middle 80% of its filled states, over all its element's atoms, and its marks are the means around their 10% and 90% points. Its count includes its share of the bonds, so a formally empty shell has one too.", "Energies are from the Fermi level, and states are counted down to −12 eV, or −17 for Cr 3d and Si 3p. A shell may have gaps between its marks, so its centre is a mean and needn't be a level. Weight in a distant band can pull a mark far out, and the centre too.", "Densities of states are of both spins, and are converged to about 5%, except beside narrow peaks and in dips. Those at the Fermi level are averaged over about 0.1 eV, so beside a steep edge they take in its tail.", "The rest of the states lies in shells that aren't named, such as most elements' outer s, or in no orbital, as between the atoms. Most metals' empty p shells aren't projected on, so their neighbours' counts and shares take in part of that weight.", "The remaining notes are on the crystal's structure and ground state.", "r²SCAN puts the magnetic metals Cr, Fe and Co too low in energy beside many of their compounds, so one that has been made can seem unstable, most of all where that element is among its competing phases.", "r²SCAN can give a metal moments that are too large, or that the real one lacks, and can choose the wrong order."], "structure": {"cell": {"a": 2.905, "c": 9.024}, "sites": [["Cr", "1a", 0, 0, 0], ["Ru", "1d", 0.5, 0.5, 0.5], ["Ru", "2h", 0.5, 0.5, 0.1836], ["Si", "2g", 0, 0, 0.3346]], "relaxed_in": "r²SCAN", "starting_structure": "a calculated one from the Alexandria database"}, "values": {"filled_shells": {"Cr 3d": {"electrons_per_atom": 4.8, "centre_eV": -2.14, "lower_mark_eV": -4.4, "upper_mark_eV": -0.5}, "Ru 4d": {"electrons_per_atom": 7.5, "centre_eV": -3.06, "lower_mark_eV": -6.2, "upper_mark_eV": -1.0}, "Si 3p": {"electrons_per_atom": 2.6, "centre_eV": -5.1, "lower_mark_eV": -8.6, "upper_mark_eV": -1.7}}, "states_at_the_fermi_level_per_eV_per_atom": 0.4, "mean_states_per_eV_per_atom_in_ranges_from_the_fermi_level": {"−1.5 to 0 eV": 0.76, "−0.3 to 0 eV": 0.36, "0 to 0.3 eV": 0.33, "0 to 1.5 eV": 0.45}, "shares_at_the_fermi_level_percent": {"Ru 4d": 45, "Cr 3d": 35, "Si 3p": 9, "the rest": 11}, "states_at_the_fermi_level_per_eV_per_atom_of_its_element": {"Cr 3d": 0.85, "Ru 4d": 0.36, "Si 3p": 0.11}}, "ground_state": {"method": "r²SCAN", "program": "our DFT code", "energy_above_hull_meV_per_atom": 97, "magnetic_order": "antiferromagnetic"}, "notes_on_the_results": {"notes": ["Within 1.5 eV of the Fermi level the density of states, per eV and atom and averaged over about 0.1 eV, is highest (1.07) at the lower end of that range. Within 1.5 eV of the Fermi level it is lowest (0.28) at +0.25 eV."]}, "run_times": {"this_property": ["Our DFT code, r²SCAN single point with density of states (12 atoms, 9×9×9 k-mesh, 16×16×16 k-mesh for the density of states, spin-polarised): 31 s on 16 vCPUs (AMD EPYC)."]}}